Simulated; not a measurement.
{"formula": "FePdF6", "space_group": "R-3", "property": "magnetic ground state among collinear orders", "method": {"name": "r²SCAN+U (U = 2.5 eV on Fe)", "program": "dft", "known_error": "On oxides and halides with a U in our tests, it told rightly whether a magnet has a net moment or is an antiferromagnet in 158 of 184, missed measured ordered moments by 0.3 μB on average, and gave an order to 10 of 11 that really have none. Its competing phases and elements may have used any of our builds. Put on one zero, their energies agreed within 0.13 meV per atom in nine of ten, but about one magnetic run in fifty ended in another state."}, "notes": ["The moments are spins alone, and a site's is that within a sphere whose radius is about 0.4 of its atom's shortest bond."], "caution": "Some of these results are doubtful; see the notes after them.", "values": {"magnetic_order": "ferrimagnetic", "kind_of_order_is_decided_in_this_method": false, "net_moment_μB_per_formula_unit": 4.0, "magnetisation_T": 0.46, "site_moments_μB": {"Fe": 3.99, "Pd": -0.57, "F": [0.06, 0.01]}, "list_of_orders": [{"order": "the ground state's order (spins opposed in all of the Fe–Pd pairs at 3.71 Å and none of the Fe–Fe pairs at 5.04 Å)", "energy_meV_per_magnetic_atom": -69}, {"order": "spins opposed in 2/3 of the Fe–Pd pairs at 3.71 Å and 2/3 of the Fe–Fe pairs at 5.04 Å", "energy_meV_per_magnetic_atom": -51}, {"order": "spins opposed in 5/6 of the Fe–Pd pairs at 3.71 Å and 1/3 of the Fe–Fe pairs at 5.04 Å", "energy_meV_per_magnetic_atom": -51}, {"order": "parallel spins (0.8 μB on Pd)", "energy_meV_per_magnetic_atom": 0}]}, "structure": {"cell": {"a": 5.029, "c": 13.822}, "sites": [["Fe", "3a", 0, 0, 0], ["Pd", "3b", 0, 0, 0.5], ["F", "18f", 0.0077, 0.3644, 0.7478]], "relaxed_in": "r²SCAN+U (U = 2.5 eV on Fe)", "starting_structure": "a calculated one, made by putting other elements into a structure from the Materials Project or the Crystallography Open Database and relaxing it with the learned potential PET-OMat"}, "ground_state": {"method": "r²SCAN+U", "program": "dft", "energy_above_hull_meV_per_atom": 45}, "notes_on_the_results": {"notes": ["By their coarse meshes of k-points, the list's energies can be several meV off.", "The magnetic order is undecided, since the states that were compared may fill their orbitals differently. The values are for the one that ends lowest. Spins are opposed in all of the Fe–Pd pairs at 3.71 Å and in none of the Fe–Fe pairs at 5.03 Å.", "This is the lowest state found from 13 collinear starts. The list's distances and energies, per Fe or Pd atom, are from rougher runs with fewer k-points, on the structure to which parallel spins first relaxed. With the two compared states relaxed and with the full k-points, this state lies 80 meV per Fe or Pd atom below parallel spins. The list leaves out further states, from −19.7 up.", "The starting structure's symmetry leaves electrons in a partly filled degenerate level, which this order's lower symmetry splits. Parallel spins weren't found with it split alike, so the difference between the two isn't a coupling of spins alone.", "A distortion to a lower symmetry strains the crystal by up to 2.6% and shifts atoms by up to 0.08 Å, which is averaged out in the structure that is given. Before that averaging, Pd has 6 F (4 at 1.96 and 2 at 2.15 Å); Fe has 6 F (2 at 1.88 and 4 at 1.97 Å).", "The crystal has moments on Pd, which has no U, and in our tests on such compounds the gap in r²SCAN+U was typically a third of HSE06's."]}}